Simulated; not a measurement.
{"formula": "ZnSO4", "space_group": "Pnma", "property": "surface energy and band edges", "of": {"face": "(1 1 0)", "termination": "O, with O at 0.36 Å and O at 0.47 Å beneath it as cut"}, "method": {"name": "r²SCAN on a slab, with HSE06 for the band edges that are marked so", "program": "dft", "known_error": "In our tests on ten faces, ionisation energies were on average 0.4 eV off in HSE06 and 0.8 in r²SCAN, and up to 1.1 and 1.7 too low (MgO), and seven faces' affinities 0.3 and 0.4 eV off on average, and up to 0.9 and 1.2; the surface energy is untested."}, "notes": ["The band edges are the crystal's own, and leave out the face's states in the gap.", "The cut breaks 7.7 Zn–O (2.11 to 2.28 Å) and 3.9 S–O (1.47 Å) bonds per nm², for the two new faces together.", "The slab is bare and stoichiometric. A learned potential (PET-OMat) chose its cut and starting positions, from which r²SCAN relaxed it, with its middle held. A reconstruction may have been missed.", "The remaining notes are on the crystal's structure and ground state.", "The gap in r²SCAN is typically 20 to 30% too narrow, by our tests."], "caution": "Some of these results are doubtful; see the notes after them.", "structure": {"cell": {"a": 8.615, "b": 6.678, "c": 4.763}, "sites": [["Zn", "4a", 0, 0, 0], ["S", "4c", 0.1785, 0.25, 0.4709], ["O", "4c", 0.1261, 0.25, 0.7676], ["O", "4c", 0.353, 0.25, 0.453], ["O", "8d", 0.125, 0.0663, 0.3331]], "relaxed_in": "r²SCAN", "starting_structure": "a measured one from the Crystallography Open Database", "slab": {"atoms": 72, "thickness_A": 15.8, "surface_cell": {"a": 4.76, "b": 10.9, "gamma": 90.0}}}, "values": {"surface_energy_J_per_m2": 0.51, "ionisation_energy_eV": 7.98, "electron_affinity_eV": 3.14, "ionisation_energy_hse06_eV": 8.93, "electron_affinity_hse06_eV": 2.69, "gap_at_face_eV": 4.37, "empty_surface_states_below_conduction_bottom_eV": 0.47, "tensile_surface_stress_averaged_over_directions_N_per_m": 1.3, "outer_atoms_move_out_from_slab_middle_A": {"O": 0.01}}, "ground_state": {"method": "r²SCAN", "program": "dft", "energy_above_hull_meV_per_atom": 0, "magnetic_order": "none"}, "notes_on_the_results": {"notes": ["Relaxing forms new S–O bonds of 1.50 Å in place of severed ones.", "It moves O atoms by up to 2.1 Å, so the values are of a face that has rearranged, and may no longer end as it was cut.", "The surface energy isn't converged with thickness: a thinner slab gives 0.57 J/m².", "The surface stress isn't converged with thickness: a thinner slab gives 1.8 N/m.", "Another cut of this face gives 0.47 J/m²."]}, "run_times": {"this_property": ["The learned potential PET-OMat, first guess at the structure, which DFT may not use (24 atoms): 15 s on 4 vCPUs (AMD EPYC).", "The learned potential PET-OMat, screening and relaxations of candidate slabs, 4 runs: from 3.2 min (at most 128 atoms, 1 face) to 14 min (at most 128 atoms, 12 faces) on 16 vCPUs (AMD EPYC), summing to 25 min.", "r²SCAN relaxation in a fixed cell, 2 runs (cell with vacuum, 6 steps): 51 s (48 atoms, 8 k-points) and 60 s (72 atoms, 4 k-points) on 4 vCPUs (Intel Xeon 6975P-C).", "r²SCAN relaxation in a fixed cell, 8 runs (cell with vacuum): from 15 s (48 atoms, 8 k-points, 6 steps) to 91 s (120 atoms, 4 k-points, 8 steps) on 16 vCPUs, summing to 6.7 min.", "r²SCAN single point, 9 runs: from 6 s (24 atoms, 45 k-points) to 1.9 min (72 atoms, 9 k-points, cell with vacuum) on 4 vCPUs, summing to 5.0 min.", "r²SCAN single point, 9 runs (cell with vacuum): from 15 s (72 atoms, 10 k-points) to 56 s (72 atoms, 15 k-points) on 16 vCPUs, summing to 4.7 min.", "r²SCAN single point with band energies, 5 runs (cell with vacuum): from 68 s (72 atoms, 10 k-points, bands at 18 k-points) to 3.1 min (120 atoms, 9 k-points, bands at 16 k-points) on 16 vCPUs (Intel Xeon), summing to 8.6 min.", "r²SCAN single point with band energies, 2 runs (24 atoms, bands at 1 k-point): 6 s (24 k-points) and 13 s (45 k-points) on 4 vCPUs.", "HSE06 single point, 6 runs: from 25 s (24 atoms, 24 k-points) to 2.8 min (48 atoms, 6 k-points, cell with vacuum) on 16 vCPUs (Intel Xeon), summing to 10 min.", "Together these used 15 vCPU-hours.", "These runs were for 5 cuts of its faces together."]}}